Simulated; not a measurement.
{"formula": "Ba5Sc6O14", "space_group": "Cmc2_1", "property": "dielectric response", "method": {"name": "r²SCAN perturbation theory, at 0 K", "program": "dft", "known_error": "In our tests against measurements, in r²SCAN, electronic permittivities under 5, in transition metals' compounds, were typically 10% off (4 crystals), and static ones under 20 were 4% off (85, mostly measured at room temperature)."}, "notes": ["The indices and the reflectance, at normal incidence, hold well below the gap and above the vibrations, and the polarisability is by Clausius and Mossotti's relation. A single permittivity is a mean over directions, and the single index and the reflectance follow from the mean electronic permittivity. The principal indices are listed lowest first, and the birefringence is their spread.", "Tensors have x along a and y in the plane of a and b, and a Born tensor is that of the atom at its site's listed position, with a row for each direction of the field. An element's sites are numbered in the structure's order.", "The listed frequencies are harmonic, at Γ and transverse, with each degenerate set given once. Stability away from Γ wasn't calculated.", "The static permittivity is for a cell that keeps its shape, so it leaves out any part from a piezoelectric strain.", "The remaining notes are on the crystal's structure and ground state.", "The gap in r²SCAN is typically 20 to 30% too narrow, by our tests."], "values": {"static_permittivity": 13.0, "electronic_permittivity": 3.43, "ionic_permittivity": 9.56, "refractive_index": 1.85, "principal_refractive_indices": [1.846, 1.852, 1.86], "birefringence": 0.014, "reflectance_below_the_gap": 0.089, "electronic_polarisability_Å3_per_formula_unit": 49.1, "static_permittivity_tensor": [[12.3, 0, 0], [0, 17.3, 0], [0, 0, 9.41]], "electronic_permittivity_tensor": [[3.46, 0, 0], [0, 3.43, 0], [0, 0, 3.41]], "born_charges_e": [{"site": "Ba1", "mean": 2.61, "tensor": [[2.37, 0, 0], [0, 2.76, 0.04], [0, 0.02, 2.69]]}, {"site": "Ba2", "mean": 2.65, "tensor": [[2.43, -0.01, -0.04], [0.01, 2.78, -0.14], [-0.02, -0.08, 2.73]]}, {"site": "Ba3", "mean": 2.67, "tensor": [[2.78, -0.31, 0.15], [-0.32, 2.33, -0.08], [0.12, -0.07, 2.89]]}, {"site": "Sc1", "mean": 2.97, "tensor": [[3.16, 0, 0], [0, 2.9, -0.17], [0, -0.05, 2.86]]}, {"site": "Sc2", "mean": 3.15, "tensor": [[3.32, 0, 0], [0, 2.79, -0.04], [0, -0.01, 3.33]]}, {"site": "Sc3", "mean": 3.02, "tensor": [[3.19, 0.18, 0.17], [0.17, 2.94, 0.1], [0.03, 0, 2.93]]}, {"site": "Sc4", "mean": 3.11, "tensor": [[3.24, -0.09, -0.07], [-0.19, 3.44, 0.1], [0.03, -0.06, 2.64]]}, {"site": "O1", "mean": -2.27, "tensor": [[-3.63, 0, 0], [0, -1.47, -0.31], [0, -0.32, -1.7]]}, {"site": "O2", "mean": -2.26, "tensor": [[-1.89, 0, 0], [0, -2.09, -0.03], [0, -0.02, -2.81]]}, {"site": "O3", "mean": -2.23, "tensor": [[-1.75, 0, 0], [0, -3.2, 0.06], [0, 0.01, -1.76]]}, {"site": "O4", "mean": -2.31, "tensor": [[-2.07, 0, 0], [0, -1.93, -0.04], [0, -0.01, -2.93]]}, {"site": "O5", "mean": -2.21, "tensor": [[-2.94, 0.54, 0.12], [0.56, -1.89, -0.06], [0.02, 0.03, -1.81]]}, {"site": "O6", "mean": -2.31, "tensor": [[-2.83, 0.5, 0.05], [0.62, -1.87, 0.13], [-0.04, 0.07, -2.22]]}, {"site": "O7", "mean": -2.26, "tensor": [[-2.07, -0.06, -0.22], [-0.04, -1.84, -0.2], [-0.15, -0.16, -2.88]]}, {"site": "O8", "mean": -2.3, "tensor": [[-1.78, -0.41, 0.14], [-0.38, -2.9, -0.14], [0.18, 0.01, -2.22]]}, {"site": "O9", "mean": -2.18, "tensor": [[-1.78, 0.47, 0.28], [0.43, -2.88, 0.29], [0.31, 0.1, -1.89]]}], "infrared_active_frequencies_cm-1": [42, 43, 52, 52, 53, 63, 71, 71, 76, 77, 78, 81, 82, 86, 89, 92, 97, 100, 102, 109, 116, 118, 122, 122, 128, 128, 134, 135, 141, 149, 150, 156, 158, 160, 165, 174, 176, 178, 178, 182, 187, 189, 190, 191, 200, 203, 204, 212, 212, 214, 215, 222, 225, 229, 237, 242, 247, 252, 257, 261, 263, 266, 271, 285, 292, 297, 313, 320, 323, 336, 344, 347, 353, 358, 359, 406, 415, 441, 444, 445, 453, 462, 462, 468, 481, 489, 489, 492, 509, 515, 518, 536, 537, 538, 546, 550, 556, 559, 562, 565, 585, 585, 598, 606, 608, 644, 672, 672, 679, 706, 723, 725, 725], "permittivity_that_each_adds": [0.11, 0.04, 0.33, 0.83, 0.0, 0.41, 0.01, 0.46, 0.08, 0.0, 0.95, 0.01, 0.09, 0.08, 0.05, 0.0, 0.01, 0.36, 0.05, 0.02, 0.04, 0.27, 0.14, 0.23, 0.02, 0.07, 0.03, 0.08, 0.42, 0.08, 0.19, 0.19, 0.03, 0.1, 0.07, 0.1, 0.0, 0.0, 0.12, 0.0, 0.07, 0.01, 0.05, 0.0, 0.21, 0.04, 0.08, 0.0, 0.24, 0.03, 0.01, 0.0, 0.07, 0.04, 0.18, 0.02, 0.0, 0.3, 0.0, 0.0, 0.01, 0.01, 0.09, 0.17, 0.07, 0.01, 0.01, 0.03, 0.0, 0.03, 0.0, 0.0, 0.0, 0.0, 0.0, 0.01, 0.01, 0.01, 0.01, 0.01, 0.02, 0.06, 0.0, 0.02, 0.03, 0.02, 0.0, 0.01, 0.0, 0.09, 0.0, 0.0, 0.05, 0.36, 0.27, 0.36, 0.07, 0.01, 0.0, 0.0, 0.11, 0.05, 0.0, 0.0, 0.0, 0.08, 0.0, 0.0, 0.0, 0.0, 0.0, 0.01, 0.02], "other_optical_frequencies_cm-1": [26, 48, 57, 61, 71, 90, 94, 108, 131, 138, 143, 162, 176, 192, 201, 214, 217, 246, 259, 272, 284, 294, 339, 362, 435, 467, 487, 512, 536, 550, 557, 582, 677, 727], "highest_polar_longitudinal_frequency_cm-1": 745}, "structure": {"cell": {"a": 12.933, "b": 12.187, "c": 11.664}, "sites": [["Ba", "4a", 0, 0.0198, 0], ["Ba", "8b", 0.1402, 0.3266, 0.0441], ["Ba", "8b", 0.1563, 0.3769, 0.4769], ["Sc", "4a", 0, 0.2021, 0.2934], ["Sc", "4a", 0, 0.487, 0.7674], ["Sc", "8b", 0.1412, 0.1496, 0.7326], ["Sc", "8b", 0.242, 0.0985, 0.2647], ["O", "4a", 0, 0.1326, 0.6734], ["O", "4a", 0, 0.1955, 0.1278], ["O", "4a", 0, 0.3609, 0.3285], ["O", "4a", 0, 0.4976, 0.6005], ["O", "8b", 0.1274, 0.1455, 0.3682], ["O", "8b", 0.1287, 0.4363, 0.8491], ["O", "8b", 0.1566, 0.1467, 0.8989], ["O", "8b", 0.218, 0.2775, 0.6644], ["O", "8b", 0.2214, 0.0269, 0.6597]], "relaxed_in": "r²SCAN", "starting_structure": "a calculated one from the Alexandria database"}, "ground_state": {"method": "r²SCAN", "program": "dft", "energy_above_hull_meV_per_atom": 128, "magnetic_order": "none"}, "notes_on_the_results": {"notes": ["Of the 9.56 that the ions add to the mean permittivity, 0.95 comes from the vibration at 78 cm⁻¹ (kinetic energy 66% Ba, 23% O and 11% Sc) and 0.83 from that at 52 cm⁻¹ (48% Ba, 27% Sc and 26% O). The lowest vibration that adds 0.1 or more is at 42 cm⁻¹ (82% Ba and 11% O), and adds 0.11. The polar vibrations' mean frequency, weighted by what each adds and taken over inverse squares, is 93 cm⁻¹.", "The lowest optical vibration's kinetic energy is 68% Ba, 17% Sc and 14% O, and the highest one's 89% O and 11% Sc."]}, "run_times": {"this_property": ["r²SCAN DFPT Γ-point phonons, permittivity and Born charges with their ground state (50 atoms, 16 k-points, further k-points of its own for the field's response): 6.9 min on 16 vCPUs (AMD EPYC)."]}}